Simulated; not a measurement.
{"formula": "TiRhIn", "space_group": "P4/mmm", "property": "electric field gradients and quadrupole couplings", "method": {"name": "r²SCAN", "program": "dft", "known_error": "In our tests on 74 crystals, none a known magnet or with a U, 83 quadrupole couplings lay typically 10% from the measured ones, but small ones can be far off, and in four salts with nearly degenerate d orbitals Fe's Mössbauer splittings were mostly 1.6 to 3 times too large."}, "notes": ["The gradients are for atoms at rest. Vzz is the tensor's principal value of largest size. A coupling is the size of eQVzz/h, for the isotope's tabulated quadrupole moment Q (Stone, IAEA, INDC(NDS)-0833, 2021). A site's number counts its element's sites in the structure's order.", "Spin–orbit coupling is left out, which can move the gradients at and beside In. In our tests it moved some heavy elements' by next to nothing, and Bi's in Bi₂Se₃ by over half.", "The gradients are those of the magnetic state, whose order, uneven filling of the orbitals or slight distortion can give a site a gradient or an asymmetry that the structure's symmetry forbids. Where it makes a site's atoms differ, the largest is given. An NQR line leaves out the hyperfine field of that order, which would split it."], "caution": "Some of these results are doubtful; see the notes after them.", "structure": {"cell": {"a": 2.997, "c": 11.317}, "sites": [["Ti", "2g", 0, 0, 0.3035], ["Rh", "2h", 0.5, 0.5, 0.1688], ["In", "1a", 0, 0, 0], ["In", "1d", 0.5, 0.5, 0.5]], "relaxed_in": "r²SCAN", "starting_structure": "a calculated one from the Alexandria database"}, "values": {"sites": {"Ti": {"Vzz_1e21_V_per_m2": 2.22, "asymmetry": 0.0, "isotope": "49Ti", "quadrupole_coupling_size_MHz": 13.2, "highest_NQR_line_MHz": 2.84}, "Rh": {"Vzz_1e21_V_per_m2": -2.81, "asymmetry": 0.0}, "In1": {"Vzz_1e21_V_per_m2": -4.4, "asymmetry": 0.0, "Vzz_axis": "along c", "isotope": "115In", "quadrupole_coupling_size_MHz": 82.1, "highest_NQR_line_MHz": 13.7}, "In2": {"Vzz_1e21_V_per_m2": -10.4, "asymmetry": 0.0, "Vzz_axis": "along c", "isotope": "115In", "quadrupole_coupling_size_MHz": 194, "highest_NQR_line_MHz": 32.4}}}, "ground_state": {"method": "r²SCAN", "program": "dft", "energy_above_hull_meV_per_atom": 77, "magnetic_order": "antiferromagnetic"}, "notes_on_the_results": {"notes": ["By Löwdin's projections, In1's p orbital along the axis of Vzz holds 0.85 electrons, and the two across it 0.72 each on average; In2's p orbital along the axis of Vzz holds 1.03 electrons, and the two across it 0.78 each on average. These counts move charge from anions to cations, so they compare only between sites with like neighbours, and to about 0.03 electron. In our tests such counts followed large changes of a gradient, but not always those of about 10%.", "At Ti and Rh, a coarser mesh of k-points may change the gradient by up to a quarter, or by 0.04 × 10²¹ V/m² where it is small.", "The remaining notes are on the crystal's structure and ground state.", "Only some starts reach its moments, and DFT often gives such a metal moments that the real one lacks, so this one's may not be real."]}, "run_times": {"this_property": ["r²SCAN single point with electric field gradients, 2 runs (6 atoms, spin-polarised): 45 s (3,610 k-points) and 78 s (1,800 k-points) on 16 vCPUs.", "r²SCAN single point (6 atoms, 864 k-points, spin-polarised): 4.2 min on 4 vCPUs (Intel Xeon).", "Together these used 50 vCPU-minutes."]}}